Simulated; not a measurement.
{"formula": "Ti4TaNb", "space_group": "P-1", "property": "plasma frequency and Fermi velocity", "method": {"name": "r²SCAN", "program": "The DFT code and BoltzTraP2 26.3.1", "known_error": "In our tests on 28 metals, its plasma frequencies missed the measured ones by 13% in the median and were mostly too high, most of all in the magnets Fe and FeSn, at 1.7 and 2.6 times the measured."}, "notes": ["BoltzTraP2 interpolated the bands from 12188 irreducible k-points. The sums over the Fermi surface are at 300 K, without spin–orbit coupling. The plasma frequency is Drude's, unscreened. All electrons are taken to have one mean free path λ, which isn't calculated. Correlations that make electrons heavier are left out."], "values": {"plasma_frequency_eV": 2.82, "rms_fermi_velocity_1e5_m_per_s": 2.06, "resistivity_times_mean_free_path_1e-16_ohm_m2": 13.9, "lowest_plasma_frequency_eV": 2.65, "highest_plasma_frequency_eV": 3.05, "resistivity_times_mean_free_path_along_best_axis_1e-16_ohm_m2": 12.1, "resistivity_times_mean_free_path_along_worst_axis_1e-16_ohm_m2": 15.3}, "structure": {"cell": {"a": 4.751, "b": 7.134, "c": 7.268, "alpha": 65.38, "beta": 71.85, "gamma": 73.74}, "sites": [["Ti", "2i", 0.0863, 0.2898, 0.1246], ["Ti", "2i", 0.0868, 0.8657, 0.3923], ["Ti", "2i", 0.2331, 0.4432, 0.624], ["Ti", "2i", 0.3398, 0.6302, 0.1222], ["Ta", "2i", 0.4932, 0.7911, 0.6432], ["Nb", "2i", 0.2976, 0.041, 0.875]], "relaxed_in": "r²SCAN", "starting_structure": "a calculated one from the Alexandria database"}, "ground_state": {"method": "r²SCAN", "program": "dft", "energy_above_hull_meV_per_atom": 80, "magnetic_order": "none"}, "notes_on_the_results": {"notes": ["The plasma frequency is 3.05 eV at 13° from [1−1−1], 2.75 at 24° from the normal to the bc plane and 2.65 at 9° from [1−11], with a root mean square of 2.82. On their own k-mesh, these sums have 1.26 states per eV and atom at the Fermi level.", "The resistivity times λ is 12.1 × 10⁻¹⁶ Ω m² at 13° from [1−1−1], 14.7 at 25° from the normal to the bc plane and 15.3 at 10° from [1−11], with a harmonic mean of 13.9."]}, "run_times": {"this_property": ["r²SCAN single point with band energies, 22 runs (12 atoms, 240 k-points): from 21 s (bands at 190 k-points) to 50 s (bands at 1,219 k-points) on 16 vCPUs, summing to 14 min.", "BoltzTraP2, band interpolation and Boltzmann transport, 3 runs (12 atoms): from 5 s (13 bands, 190 irreducible k-points) to 14 s (15 bands, 1,483 irreducible k-points) on 4 vCPUs (AMD EPYC), summing to 25 s.", "BoltzTraP2, band interpolation and Boltzmann transport, 2 runs (12 atoms, 15 bands): 61 s (4,132 irreducible k-points) and 5.6 min (12,188 irreducible k-points) on 32 vCPUs (AMD EPYC).", "Together these used 7.4 vCPU-hours."]}}